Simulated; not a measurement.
{"formula": "RbAgYBr5", "space_group": "C2/c", "property": "orbital make-up of the electronic states", "method": {"name": "r²SCAN+rVV10, with Löwdin's projections of the states", "program": "our DFT code", "known_error": "In our tests on 61 crystals, our DFT code and VASP agreed within 0.05 eV on a centre and 1 point on a share nine times in ten, but another choice of orbitals often changes a share by 10 to 60% of itself, and typically moves a centre by 0.1 eV, or by 0.3 for an early metal's d and 0.7 for a metal's p."}, "notes": ["Our DFT code projects the states on free atoms' orbitals, made orthogonal by Löwdin's method, and our own script averages over energy, so counts and shares are approximate.", "A shell's centre is the mean energy of the middle 80% of its filled states, over all its element's atoms, and its marks are the means around their 10% and 90% points. Its count includes its share of the bonds, so a formally empty shell has one too.", "Energies are from the valence-band top, and states are counted down to −12 eV, or −17 for Rb 4p, Y 4d and Br 4p. A shell may have gaps between its marks, so its centre is a mean and needn't be a level. Weight in a distant band can pull a mark far out, and the centre too.", "The shares of the highest filled and the lowest empty state are means over any states that are degenerate with them. Those within 0.3 eV can differ, since a flatter band nearby can outweigh that state.", "The rest of the states lies in shells that aren't named, such as most elements' outer s, or in no orbital, as between the atoms. Most metals' empty p shells aren't projected on, so their neighbours' counts and shares take in part of that weight.", "The d shell of Y is wide enough to take in part of the neighbours' states, so its weight in the filled states can be too high.", "These states are calculated without spin–orbit coupling, which would split Br 4p and Rb 4p.", "The remaining notes are on the crystal's structure and ground state.", "r²SCAN+rVV10 puts Cu's and Ag's filled d levels too high, so such a compound's gap is typically 1 to 2 eV too narrow, and can close."], "structure": {"cell": {"a": 8.934, "b": 12.568, "c": 10.269, "beta": 107.94}, "sites": [["Rb", "4e", 0, 0.3631, 0.25], ["Ag", "4e", 0, 0.6718, 0.25], ["Y", "4a", 0, 0, 0], ["Br", "4e", 0, 0.0885, 0.25], ["Br", "8f", 0.1207, 0.1961, 0.6037], ["Br", "8f", 0.1919, 0.4311, 0.9668]], "relaxed_in": "r²SCAN+rVV10", "starting_structure": "a calculated one from the Alexandria database"}, "values": {"filled_shells": {"Rb 4p": {"electrons_per_atom": 6.0, "centre_eV": -9.68, "lower_mark_eV": -9.7, "upper_mark_eV": -9.6}, "Ag 4d": {"electrons_per_atom": 9.9, "centre_eV": -1.9, "lower_mark_eV": -3.2, "upper_mark_eV": -0.4}, "Y 4d": {"electrons_per_atom": 1.7, "centre_eV": null, "lower_mark_eV": null, "upper_mark_eV": -1.1}, "Br 4p": {"electrons_per_atom": 5.5, "centre_eV": -1.97, "lower_mark_eV": -3.3, "upper_mark_eV": -0.6}}, "shares_within_0.3_eV_of_the_valence_band_top_percent": {"Br 4p": 62, "Ag 4d": 34, "Y 4d": 1, "the rest": 2}, "shares_within_0.3_eV_of_the_conduction_band_bottom_percent": {"Y 4d": 75, "Br 4p": 5, "the rest": 20}, "shares_of_the_highest_filled_state_percent": {"Br 4p": 67, "Ag 4d": 32, "the rest": 1}, "shares_of_the_lowest_empty_state_percent": {"Y 4d": 61, "Br 4p": 2, "the rest": 37}}, "ground_state": {"method": "r²SCAN+rVV10", "program": "our DFT code", "energy_above_hull_meV_per_atom": 48, "magnetic_order": "none"}, "notes_on_the_results": {"notes": ["Part of Y 4d lies far down, among the s bands, which pull its lower mark down to −13.5 eV, and can pull its centre too, which comes out at −3.53 eV, so neither is given as a value.", "The highest energy at which Rb 4p holds most of the states is −9.58 eV, and the next band begins 5.65 eV above that."]}, "run_times": {"this_property": ["Our DFT code, r²SCAN+rVV10 single point with density of states (16 atoms, 48 k-points, 384-point k-mesh for the density of states): 68 s on 16 vCPUs (Intel Xeon)."]}}